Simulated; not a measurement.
{"formula": "GeO2", "space_group": "Fddd", "property": "Bader charges", "method": {"name": "r²SCAN, with Bader's analysis of the density", "program": "our DFT code", "known_error": "In our tests on over 100 crystals, our DFT code's and VASP's mean charges of an element differed by 0.01 e in the median, and by about 0.3 e at most, in perchlorates, where our DFT code's match a calculation with all the electrons."}, "notes": ["Sites are numbered by element in the order of the structure's list, and are given only where an element's atoms differ by 0.05 e or more.", "A Bader charge is not an oxidation state: in a salt it's usually smaller, and in an alloy it also counts how the atoms share the space.", "Our own script averages the atoms' charges, and gives any maximum of the density on a bond between two like atoms of a non-metal or metalloid to those atoms.", "The remaining notes are on the crystal's structure and ground state.", "The gap in r²SCAN is typically 20 to 30% too narrow, by our tests."], "values": {"mean_charges_e": {"Ge": 2.61, "O": -1.31}, "charges_of_unlike_sites_e": {"O1": -1.34, "O2": -1.27}, "mean_basin_volumes_Å3": {"Ge": 7.8, "O": 19.7}}, "structure": {"origin_choice": 2, "cell": {"a": 5.011, "b": 10.126, "c": 15.543}, "sites": [["Ge", "16g", 0.125, 0.125, 0.3126], ["O", "16c", 1, 0, 0], ["O", "16f", 0.125, 0.4465, 0.125]], "relaxed_in": "r²SCAN", "starting_structure": "a calculated one from the Alexandria database"}, "ground_state": {"method": "r²SCAN", "program": "our DFT code", "energy_above_hull_meV_per_atom": 132, "magnetic_order": "none"}, "notes_on_the_results": {"notes": ["The basins leave out 4% of the cell, where the density is under 0.001 electrons per bohr³.", "The remaining notes are on the crystal's structure and ground state.", "The crystal lies 132 meV per atom above another structure of this formula, one from the Materials Project in space group P4_2/mnm."]}, "run_times": {"this_property": ["Our DFT code, r²SCAN single point with Bader charges (12 atoms, 192 k-points): 33 s on 4 vCPUs (Intel Xeon)."]}}